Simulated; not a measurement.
{"formula": "Hf0.733Mg0.267Rh", "space_group": "Pm-3m", "property": "random alloy", "of": {"alloy": "Hf1-xMgxRh", "x": 0.267}, "method": {"name": "r²SCAN on a special quasirandom cell of 60 atoms, at 0 K and without the entropy of mixing", "program": "The DFT code, and icet 4.0 for the arrangement", "known_error": "We have no test on such alloys, and in our tests on eight alloys of two metals, the mixing energy missed the measured or fitted one by 17 meV per atom on average, and by 48 in Cu–Au."}, "notes": ["Neither end member was found to have moments, and the cell was calculated without spin.", "The distances are means over each shared site's 8 nearest atoms in the structure that is given, and leave out any bond that the cell has formed since.", "The formation energy is relative to hcp Hf, hcp Mg and fcc Rh."], "caution": "Some of these results are doubtful; see the notes after them.", "structure": {"cell": {"a": 3.223}, "sites": [[{"Hf": 0.733, "Mg": 0.267}, "1a", 0, 0, 0], ["Rh", "1b", 0.5, 0.5, 0.5]], "relaxed_in": "r²SCAN", "starting_structure": "one between the relaxed HfRh and MgRh, both begun in the structure of HfRh, which is a measured one from the Crystallography Open Database"}, "values": {"mixing_energy_meV_per_atom": -124.4, "interaction_parameter_eV_per_shared_site": -1.272, "formation_energy_eV_per_atom": -0.891, "density_g_per_cm3": 11.96, "volume_Å3_per_atom": 16.68, "volume_above_vegards_law_percent": 1.2, "mean_lengths_of_the_given_structures_bonds_Å": {"Hf–Rh": 2.78, "Mg–Rh": 2.83}}, "ground_state": {"method": "r²SCAN", "program": "dft", "energy_above_hull_meV_per_atom": 34}, "notes_on_the_results": {"notes": ["The cell didn't keep the structure that is given, since it was strained by 5%, so its values are those of a distorted form.", "By a learned potential, HfRh would distort in this structure and gain 6 meV per atom. Its energy and volume leave that out, while the alloy's cell was free to distort, so the mixing energy may be too low, and the departure from Vegard's law may be the distortion's.", "Among measured and predicted phases the hull is of MgHfRh2 (Fm-3m) and HfRh (Cmcm), and lies 158 meV per atom below the end members in this structure, from which the mixing energy is taken.", "The mixing energy takes the end members on the cell's own k-points, and would be −124.7 meV per atom with them on their usual meshes. In our tests on small cells of metals, the k-points left errors of up to 4 meV per atom in the mixing energy.", "The structure is the supercell's average, in HfRh's symmetry, and the atoms lie up to 0.16 Å from its sites. A learned potential took the relaxation's first steps, and DFT finished it."]}, "run_times": {"this_property": ["r²SCAN single point, 9 runs: from 3 s (2 atoms, 1,458 k-points, light settings) to 20 s (4 atoms, 1,024 k-points, spin-polarised, light settings) on 4 vCPUs, summing to 70 s.", "r²SCAN relaxation, 2 runs (2 atoms): 6 s (2,916 k-points, 5 steps) and 16 s (6,912 k-points, 4 steps) on 4 vCPUs.", "r²SCAN single point with band energies (2 atoms, 1,372 k-points, bands at 204 k-points): 4 s on 4 vCPUs (Intel Xeon 6975P-C).", "r²SCAN single point with density of states (2 atoms, 4,000 k-points): 7 s on 4 vCPUs (Intel Xeon Platinum 8259CL).", "r²SCAN+SOC single point with density of states (2 atoms, 4,000 k-points): 14 s on 4 vCPUs (Intel Xeon 6975P-C).", "The learned potential PET-MAD, first guess at the structure, which DFT may not use (2 atoms): 15 s on 4 vCPUs (AMD EPYC).", "r²SCAN single point, 7 runs (2 atoms): from 4 s (500 k-points, spin-polarised) to 37 s (3,000 k-points) on 4 vCPUs (AMD EPYC), summing to 82 s.", "r²SCAN single point (60 atoms, 100 k-points): 4.5 min on 16 vCPUs (AMD EPYC).", "r²SCAN relaxation, 4 runs (2 atoms): from 5 s (1,372 k-points, 5 steps) to 9 s (6,750 k-points, 4 steps) on 4 vCPUs (AMD EPYC), summing to 25 s.", "r²SCAN relaxation (60 atoms, 48 k-points, 4 steps): 3.7 min on 16 vCPUs (AMD EPYC).", "r²SCAN single point with band energies (2 atoms, 1,458 k-points, bands at 231 k-points): 4 s on 4 vCPUs (AMD EPYC).", "The learned potential PET-MAD, relaxations of the shaken end members, with the choice of their supercell (60 atoms): 2.0 min on 4 vCPUs (AMD EPYC).", "icet and the learned potential PET-MAD, search for a special quasirandom structure, and its relaxation to start DFT from (60 atoms): 55 s on 4 vCPUs (AMD EPYC).", "r²SCAN relaxation, unconverged (60 atoms, 48 k-points, 6 steps): 11 min on 16 vCPUs (AMD EPYC).", "Together these used 5.7 vCPU-hours.", "Of these, the runs added for a random alloy's supercell (methods run: r²SCAN, a learned potential) used 5.7 vCPU-hours.", "A calculation may also rest on runs that weren't added for it.", "Its runs, timed or not, include those on its pure end members."]}}